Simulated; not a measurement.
{"material": "amorphous Al₀.₈Si₀.₂O₀.₆₄N₀.₆₄ on InGaAs₂", "family": "amorphous insulators on silicon, germanium and other cubic channels", "design": {"channel": "InGaAs2", "host": "Al", "guest": "Si", "share": 0.2, "nitrogen": 0.5}, "what": "one periodic stack of amorphous Al₀.₈Si₀.₂O₀.₆₄N₀.₆₄ and InGaAs₂(001), with two interfaces", "formula": "Al64Ga24In24As40N56O56Si16", "method": "A stack is periodic, with two abrupt interfaces on InGaAs₂(001), and has no native oxide, interlayer, hydrogen or fixed charge. Both of the channel's faces end in Ga and In. The insulator has just enough extra anions to take the electrons of the faces' cut bonds. The channel is an unstrained, ordered cell of eight atoms, and not a random alloy. The insulator was melted and quenched between the faces by the learned potential PET-MAD, with every mass set to 25 u, under restraints that keep the channel whole, its back bonds free of anions, the anions apart and the film unpolarised. Then r²SCAN relaxed it for up to about eight steps at one k-point, with the channel's inner planes held, and lined up the two sides by the potentials at their atoms. The insulator's edges are medians over 6 cells of the glass alone, which PET-MAD quenched and r²SCAN relaxed. They are from PBE0 with 1/ε∞ of exact exchange, in one snapshot of PET-MAD's zero-point and 300 K vibrations. The channel's edges are HSE06's at r²SCAN's lattice, with the valence edge raised as spin–orbit coupling raises r²SCAN's. The code is our DFT code, but for the channel's lattice and spin–orbit shift and the glass's ε∞, which are VASP's.", "check_against_measurements": {"summary": "This method failed its check, against internal photoemission from one group on 12 channels and photoemission from seven groups on silicon. Between channels, a change in the insulator's conduction edge over the channel's valence edge was 0.68 eV off (root mean square), where 0.5 was allowed and predicting no change gives 0.70. A change of insulator was 0.69 eV off for electrons, against 0.64, and 0.87 for holes, against 0.92. Without silica, both were about twice as far off as predicting no change. Against internal photoemission, the conduction edges of insulators other than silica lay 0.5 eV too low on silicon, on average, and 0.5 eV too high on germanium. Barriers for holes were 0.7 eV too high on average, and Al₂O₃'s and HfO₂'s on silicon 0.9 to 2.3 eV too high. Nine of the alloy channels weren't compared, SiGe among them. The channel's gap, which the barrier for electrons subtracts, is unchecked, as are the density, the permittivity and the bonds.", "properties": {}}, "caveats": ["The potential feels no long-range field, and it sets where the ions near the interface end up, and so the interface's dipole. Melting eight pairs again in r²SCAN moved their mean barriers by up to 0.7 eV, and the standard errors leave that out.", "A stack has a gap if r²SCAN gives it over 0.3 eV at its one k-point. The others are averaged in, and the mean is unsound if they are the majority.", "By our own rule, a cell is partly crystallised if its cations' strongest Bragg peak is over half a perfect crystal's. Glassy ones have 0.15 to 0.4 of it, and some lie between.", "The hybrid's gaps of these glasses can miss those of real films by about 2 eV either way. Silica's is 9.9 eV against a measured 8.9 (Afanas'ev and Stesmans, 2000)."], "against_photoemission": "This very pair wasn't compared. In the check's Al₂O₃ on InGaAs₂, the insulator's conduction edge over the channel's valence edge is 0.27 eV below one group's measured value, and the barrier for holes is 1.33 eV above what follows from that group's gap of the insulator. Nitrogen moves the valence edge, and this design may miss by another amount.", "this_stack": {"electron_barrier_ev": 2.995, "hole_barrier_ev": 1.599, "r2scan_gap_at_one_k_point_ev": 0.057}, "mean_of_all_stacks": {"electron_barrier_ev": 2.698, "hole_barrier_ev": 1.896, "percent_with_a_gap": 70.0}, "partly_crystallised": false, "strongest_bragg_peak_of_the_cations": 0.153, "mean_atom_of_the_channel_faces": {"bonds_to_insulator_anions": 1.562, "bonds_to_insulator_cations": 0.125, "bonds_along_the_face": 0.125, "share_with_under_four_bonds": 0.312}, "largest_force_left_ev_angstrom": 0.059, "quench_ps": 13.8, "structure_from_learned_potential": {"lattice_angstrom": [[11.782, 0.0, 0.0], [0.0, 11.782, 0.0], [0.0, 0.0, 33.597]], "sites_fractional": [["Ga", 0.9755, 0.9864, 0.4187], ["In", 0.3007, 0.2929, 0.4428], ["Ga", 0.0789, 0.5357, 0.4377], ["In", 0.2829, 0.7735, 0.4403], ["Ga", 0.4815, 0.9728, 0.4246], ["In", 0.7193, 0.2215, 0.4324], ["Ga", 0.4455, 0.4623, 0.4238], ["In", 0.8327, 0.7578, 0.4455], ["As", 0.1383, 0.3749, 0.3945], ["As", 0.3918, 0.1373, 0.3941], ["As", 0.1261, 0.8769, 0.3918], ["As", 0.3953, 0.6379, 0.3911], ["As", 0.6188, 0.3798, 0.3936], ["As", 0.8892, 0.1486, 0.3893], ["As", 0.6376, 0.8597, 0.3972], ["As", 0.9137, 0.6184, 0.3952], ["Ga", 0.0148, 0.2666, 0.3488], ["In", 0.2556, 0.0102, 0.3503], ["Ga", 0.0063, 0.7541, 0.3494], ["In", 0.2564, 0.5085, 0.3497], ["Ga", 0.504, 0.2519, 0.3486], ["In", 0.7497, 0.0, 0.3508], ["Ga", 0.5133, 0.7573, 0.3497], ["In", 0.7596, 0.5087, 0.3516], ["As", 0.1151, 0.125, 0.3068], ["As", 0.385, 0.375, 0.3068], ["As", 0.1151, 0.625, 0.3068], ["As", 0.385, 0.875, 0.3068], ["As", 0.6151, 0.125, 0.3068], ["As", 0.885, 0.375, 0.3068], ["As", 0.6151, 0.625, 0.3068], ["As", 0.885, 0.875, 0.3068], ["Ga", 0.0, 0.0, 0.263], ["In", 0.25, 0.25, 0.263], ["Ga", 0.0, 0.5, 0.263], ["In", 0.25, 0.75, 0.263], ["Ga", 0.5, 0.0, 0.263], ["In", 0.75, 0.25, 0.263], ["Ga", 0.5, 0.5, 0.263], ["In", 0.75, 0.75, 0.263], ["As", 0.1151, 0.375, 0.2192], ["As", 0.385, 0.125, 0.2192], ["As", 0.1151, 0.875, 0.2192], ["As", 0.385, 0.625, 0.2192], ["As", 0.6151, 0.375, 0.2192], ["As", 0.885, 0.125, 0.2192], ["As", 0.6151, 0.875, 0.2192], ["As", 0.885, 0.625, 0.2192], ["Ga", 0.0, 0.25, 0.1753], ["In", 0.25, 0.0, 0.1753], ["Ga", 0.0, 0.75, 0.1753], ["In", 0.25, 0.5, 0.1753], ["Ga", 0.5, 0.25, 0.1753], ["In", 0.75, 0.0, 0.1753], ["Ga", 0.5, 0.75, 0.1753], ["In", 0.75, 0.5, 0.1753], ["As", 0.1151, 0.125, 0.1315], ["As", 0.385, 0.375, 0.1315], ["As", 0.1151, 0.625, 0.1315], ["As", 0.385, 0.875, 0.1315], ["As", 0.6151, 0.125, 0.1315], ["As", 0.885, 0.375, 0.1315], ["As", 0.6151, 0.625, 0.1315], ["As", 0.885, 0.875, 0.1315], ["Ga", 0.0019, 0.9962, 0.0867], ["In", 0.2483, 0.2562, 0.0868], ["Ga", 0.9978, 0.5072, 0.0867], ["In", 0.2527, 0.7499, 0.0831], ["Ga", 0.4986, 0.0026, 0.0871], ["In", 0.7453, 0.2533, 0.0884], ["Ga", 0.4999, 0.4998, 0.0853], ["In", 0.744, 0.7531, 0.0875], ["As", 0.1314, 0.4, 0.0426], ["As", 0.3811, 0.1266, 0.0423], ["As", 0.113, 0.8802, 0.0367], ["As", 0.4089, 0.637, 0.0382], ["As", 0.6092, 0.3544, 0.0373], ["As", 0.8892, 0.134, 0.0465], ["As", 0.6225, 0.889, 0.043], ["As", 0.8569, 0.6091, 0.0426], ["Ga", 0.0153, 0.2587, 0.0071], ["In", 0.2256, 0.0518, 0.9932], ["Ga", 0.9692, 0.7471, 0.0059], ["In", 0.2959, 0.4973, 0.9931], ["Ga", 0.5105, 0.2079, 0.9893], ["In", 0.7412, 0.0359, 0.9983], ["Ga", 0.5272, 0.7782, 0.99], ["In", 0.7622, 0.4434, 0.9916], ["Si", 0.3214, 0.3267, 0.7763], ["Al", 0.7702, 0.1966, 0.7121], ["Al", 0.8812, 0.2364, 0.9314], ["Si", 0.1315, 0.4304, 0.8236], ["Si", 0.5783, 0.159, 0.5167], ["Si", 0.7144, 0.4244, 0.8894], ["N", 0.9308, 0.5722, 0.7001], ["Al", 0.2374, 0.4365, 0.9032], ["O", 0.3158, 0.3567, 0.6648], ["Al", 0.4222, 0.7702, 0.739], ["N", 0.2426, 0.2239, 0.7471], ["Al", 0.5816, 0.3856, 0.5644], ["Al", 0.5046, 0.4399, 0.922], ["Al", 0.4285, 0.4426, 0.6443], ["N", 0.6103, 0.7006, 0.8287], ["Al", 0.5394, 0.5976, 0.5747], ["Al", 0.608, 0.8805, 0.7011], ["N", 0.2384, 0.3263, 0.8192], ["O", 0.3572, 0.079, 0.9458], ["O", 0.5785, 0.7251, 0.5966], ["Al", 0.3249, 0.1969, 0.6938], ["O", 0.7793, 0.6778, 0.7792], ["Al", 0.7752, 0.9986, 0.4862], ["N", 0.6902, 0.9541, 0.8258], ["Al", 0.717, 0.1376, 0.8183], ["Al", 0.3208, 0.8036, 0.9172], ["O", 0.8213, 0.7376, 0.6582], ["N", 0.3855, 0.8602, 0.6163], ["N", 0.1471, 0.7885, 0.8325], ["N", 0.5012, 0.2683, 0.9353], ["O", 0.7476, 0.2815, 0.8113], ["O", 0.444, 0.5911, 0.6613], ["Al", 0.461, 0.8026, 0.5704], ["O", 0.9327, 0.9059, 0.627], ["O", 0.7628, 0.2945, 0.905], ["N", 0.6628, 0.7418, 0.9607], ["N", 0.8167, 0.0851, 0.7499], ["Al", 0.9763, 0.4272, 0.5955], ["O", 0.836, 0.4649, 0.7663], ["O", 0.0407, 0.069, 0.7567], ["O", 0.9732, 0.2693, 0.7698], ["O", 0.55, 0.3727, 0.6592], ["Al", 0.1696, 0.6006, 0.7531], ["Al", 0.6282, 0.7139, 0.7753], ["O", 0.0506, 0.6199, 0.978], ["N", 0.5817, 0.3741, 0.8731], ["Al", 0.3322, 0.1809, 0.5277], ["Al", 0.4033, 0.5705, 0.7725], ["N", 0.079, 0.0704, 0.5939], ["Al", 0.2258, 0.1116, 0.6144], ["O", 0.6821, 0.9305, 0.6097], ["N", 0.1879, 0.5228, 0.8588], ["Al", 0.0437, 0.2184, 0.5924], ["Al", 0.5693, 0.6204, 0.6925], ["N", 0.0726, 0.3228, 0.6925], ["N", 0.759, 0.9225, 0.9072], ["Al", 0.551, 0.9554, 0.7932], ["N", 0.2412, 0.2713, 0.8969], ["N", 0.2679, 0.6681, 0.6038], ["Al", 0.0064, 0.4838, 0.956], ["Al", 0.4763, 0.9813, 0.9428], ["Al", 0.3331, 0.5634, 0.5688], ["N", 0.2436, 0.2743, 0.4992], ["Al", 0.1683, 0.3737, 0.6528], ["Al", 0.854, 0.3852, 0.8115], ["Al", 0.8618, 0.7989, 0.5417], ["O", 0.1208, 0.4092, 0.9366], ["Al", 0.0414, 0.9084, 0.7518], ["Si", 0.7683, 0.794, 0.9308], ["O", 0.3296, 0.4522, 0.7545], ["O", 0.751, 0.9022, 0.5243], ["Al", 0.6538, 0.0332, 0.6489], ["Al", 0.955, 0.573, 0.5215], ["O", 0.9979, 0.2125, 0.8979], ["N", 0.3975, 0.9284, 0.8083], ["N", 0.9162, 0.354, 0.9686], ["Al", 0.2598, 0.8269, 0.5855], ["O", 0.733, 0.9593, 0.6863], ["O", 0.5903, 0.1057, 0.7866], ["Al", 0.2691, 0.8362, 0.7966], ["N", 0.9533, 0.8699, 0.7954], ["O", 0.6136, 0.7573, 0.6711], ["O", 0.1249, 0.4546, 0.7732], ["O", 0.1664, 0.2504, 0.623], ["Al", 0.1377, 0.8838, 0.8781], ["Al", 0.108, 0.659, 0.602], ["Si", 0.6562, 0.9764, 0.8756], ["O", 0.9293, 0.6775, 0.8429], ["N", 0.3051, 0.0653, 0.6601], ["O", 0.434, 0.6636, 0.5463], ["N", 0.6831, 0.1211, 0.4799], ["Si", 0.2467, 0.2106, 0.85], ["Al", 0.8354, 0.9548, 0.8073], ["O", 0.1904, 0.9327, 0.7648], ["N", 0.4705, 0.196, 0.7097], ["N", 0.1539, 0.1118, 0.8321], ["N", 0.0603, 0.6553, 0.5497], ["N", 0.1722, 0.6535, 0.4582], ["N", 0.0366, 0.6658, 0.7707], ["N", 0.4496, 0.1016, 0.5043], ["O", 0.3135, 0.1256, 0.5732], ["O", 0.1222, 0.8494, 0.5939], ["Al", 0.7493, 0.4247, 0.7251], ["Al", 0.6171, 0.2361, 0.8991], ["O", 0.3723, 0.144, 0.8615], ["O", 0.7574, 0.6924, 0.8956], ["Al", 0.8989, 0.6045, 0.7541], ["O", 0.8224, 0.5319, 0.6274], ["Al", 0.7577, 0.6567, 0.8389], ["Si", 0.9306, 0.1392, 0.7757], ["O", 0.864, 0.6901, 0.503], ["Al", 0.0143, 0.1076, 0.8582], ["N", 0.7031, 0.5468, 0.6953], ["N", 0.3695, 0.8232, 0.6913], ["Al", 0.6467, 0.6272, 0.9257], ["Al", 0.3709, 0.1973, 0.9147], ["N", 0.9668, 0.8843, 0.705], ["N", 0.0578, 0.3393, 0.5596], ["O", 0.5337, 0.8954, 0.5389], ["Al", 0.7787, 0.5699, 0.5797], ["Al", 0.1467, 0.3828, 0.5198], ["Al", 0.4138, 0.948, 0.5102], ["O", 0.9528, 0.9114, 0.5499], ["N", 0.5172, 0.6365, 0.7433], ["O", 0.5836, 0.0701, 0.9695], ["Al", 0.1555, 0.6078, 0.5097], ["O", 0.6915, 0.3335, 0.5908], ["O", 0.5589, 0.2955, 0.5233], ["N", 0.0495, 0.4858, 0.4897], ["Al", 0.117, 0.256, 0.929], ["N", 0.5198, 0.9662, 0.8901], ["N", 0.3902, 0.8985, 0.4591], ["N", 0.9139, 0.8093, 0.9489], ["Si", 0.0557, 0.5846, 0.6738], ["N", 0.3016, 0.6953, 0.7699], ["N", 0.8923, 0.0985, 0.8233], ["O", 0.0181, 0.9765, 0.8892], ["O", 0.2482, 0.5056, 0.5316], ["Si", 0.386, 0.942, 0.6604], ["Al", 0.6531, 0.9588, 0.5593], ["Al", 0.6996, 0.7806, 0.6245], ["Al", 0.87, 0.0029, 0.7046], ["O", 0.7886, 0.723, 0.5802], ["O", 0.9081, 0.1395, 0.6836], ["N", 0.3544, 0.4713, 0.9363], ["N", 0.994, 0.4123, 0.8364], ["O", 0.4477, 0.532, 0.8223], ["Al", 0.4872, 0.652, 0.8549], ["N", 0.453, 0.469, 0.5888], ["Al", 0.9027, 0.9635, 0.9245], ["N", 0.6815, 0.1821, 0.6608], ["Si", 0.9539, 0.8107, 0.662], ["Al", 0.5105, 0.3975, 0.827], ["N", 0.6564, 0.297, 0.7298], ["N", 0.1114, 0.1735, 0.9734], ["Al", 0.3935, 0.9875, 0.8584], ["Si", 0.9539, 0.2713, 0.6736], ["N", 0.4143, 0.8437, 0.9581], ["O", 0.1673, 0.5726, 0.7019], ["O", 0.9678, 0.5705, 0.9138], ["N", 0.5687, 0.8533, 0.7517], ["Si", 0.5754, 0.265, 0.6867], ["Si", 0.8175, 0.5946, 0.6709], ["Al", 0.2128, 0.6728, 0.865], ["Si", 0.0152, 0.7491, 0.8107], ["N", 0.4553, 0.3013, 0.7921], ["Al", 0.0303, 0.7007, 0.9327], ["N", 0.7888, 0.496, 0.8542], ["N", 0.0472, 0.7107, 0.6492], ["O", 0.6385, 0.1029, 0.556], ["Si", 0.0215, 0.943, 0.5904], ["Al", 0.9428, 0.534, 0.8642], ["O", 0.5258, 0.977, 0.6691], ["O", 0.3249, 0.8598, 0.5402], ["O", 0.8369, 0.3313, 0.6932], ["O", 0.5244, 0.5892, 0.9003], ["Al", 0.7659, 0.2801, 0.6281], ["Al", 0.5406, 0.2208, 0.7584], ["Al", 0.3587, 0.7191, 0.6489], ["N", 0.9229, 0.2882, 0.6234], ["N", 0.6747, 0.4777, 0.9362], ["Al", 0.1823, 0.0855, 0.777], ["O", 0.8586, 0.0938, 0.9479], ["O", 0.8846, 0.4928, 0.5572], ["N", 0.1616, 0.7547, 0.9119], ["N", 0.0824, 0.4986, 0.6308], ["O", 0.3579, 0.7169, 0.8727], ["Al", 0.0999, 0.3202, 0.745], ["O", 0.6694, 0.1226, 0.8711], ["O", 0.6536, 0.5265, 0.5549], ["N", 0.8678, 0.9305, 0.4517], ["O", 0.2787, 0.9304, 0.8878]]}, "structure_after_r2scan": {"lattice_angstrom": [[11.782, 0.0, 0.0], [0.0, 11.782, 0.0], [0.0, 0.0, 33.597]], "sites_fractional": [["Ga", 0.9664, 0.9833, 0.4231], ["In", 0.2929, 0.2876, 0.4465], ["Ga", 0.0682, 0.5266, 0.4413], ["In", 0.2701, 0.7648, 0.4434], ["Ga", 0.4714, 0.9669, 0.4289], ["In", 0.7077, 0.2163, 0.4354], ["Ga", 0.4379, 0.4544, 0.4257], ["In", 0.8178, 0.7555, 0.4474], ["As", 0.1316, 0.3707, 0.3965], ["As", 0.388, 0.1333, 0.3968], ["As", 0.1193, 0.875, 0.3946], ["As", 0.3894, 0.6332, 0.3929], ["As", 0.6142, 0.3763, 0.3946], ["As", 0.8814, 0.1457, 0.3924], ["As", 0.6305, 0.8575, 0.3994], ["As", 0.9097, 0.6181, 0.3974], ["Ga", 0.0093, 0.2616, 0.3502], ["In", 0.252, 0.0065, 0.3518], ["Ga", 0.0037, 0.7522, 0.3506], ["In", 0.2515, 0.5031, 0.3509], ["Ga", 0.5004, 0.2482, 0.3497], ["In", 0.7466, 0.9969, 0.3523], ["Ga", 0.5082, 0.7533, 0.3509], ["In", 0.7574, 0.5057, 0.3529], ["As", 0.1151, 0.125, 0.3068], ["As", 0.385, 0.375, 0.3068], ["As", 0.1151, 0.625, 0.3068], ["As", 0.385, 0.875, 0.3068], ["As", 0.6151, 0.125, 0.3068], ["As", 0.885, 0.375, 0.3068], ["As", 0.6151, 0.625, 0.3068], ["As", 0.885, 0.875, 0.3068], ["Ga", 0.0, 0.0, 0.263], ["In", 0.25, 0.25, 0.263], ["Ga", 0.0, 0.5, 0.263], ["In", 0.25, 0.75, 0.263], ["Ga", 0.5, 0.0, 0.263], ["In", 0.75, 0.25, 0.263], ["Ga", 0.5, 0.5, 0.263], ["In", 0.75, 0.75, 0.263], ["As", 0.1151, 0.375, 0.2192], ["As", 0.385, 0.125, 0.2192], ["As", 0.1151, 0.875, 0.2192], ["As", 0.385, 0.625, 0.2192], ["As", 0.6151, 0.375, 0.2192], ["As", 0.885, 0.125, 0.2192], ["As", 0.6151, 0.875, 0.2192], ["As", 0.885, 0.625, 0.2192], ["Ga", 0.0, 0.25, 0.1753], ["In", 0.25, 0.0, 0.1753], ["Ga", 0.0, 0.75, 0.1753], ["In", 0.25, 0.5, 0.1753], ["Ga", 0.5, 0.25, 0.1753], ["In", 0.75, 0.0, 0.1753], ["Ga", 0.5, 0.75, 0.1753], ["In", 0.75, 0.5, 0.1753], ["As", 0.1151, 0.125, 0.1315], ["As", 0.385, 0.375, 0.1315], ["As", 0.1151, 0.625, 0.1315], ["As", 0.385, 0.875, 0.1315], ["As", 0.6151, 0.125, 0.1315], ["As", 0.885, 0.375, 0.1315], ["As", 0.6151, 0.625, 0.1315], ["As", 0.885, 0.875, 0.1315], ["Ga", 0.0011, 0.9945, 0.0872], ["In", 0.248, 0.2551, 0.0878], ["Ga", 0.9954, 0.5066, 0.0877], ["In", 0.2518, 0.7488, 0.0833], ["Ga", 0.4985, 0.0018, 0.0883], ["In", 0.7445, 0.2532, 0.0889], ["Ga", 0.4995, 0.4975, 0.0856], ["In", 0.7434, 0.7527, 0.0883], ["As", 0.1231, 0.3934, 0.0449], ["As", 0.3734, 0.1177, 0.0449], ["As", 0.105, 0.8712, 0.0377], ["As", 0.4019, 0.6288, 0.0393], ["As", 0.5984, 0.3465, 0.0394], ["As", 0.88, 0.1241, 0.0483], ["As", 0.6147, 0.8813, 0.0447], ["As", 0.8479, 0.5995, 0.0449], ["Ga", 0.0047, 0.2497, 0.0108], ["In", 0.2158, 0.0391, 0.9964], ["Ga", 0.9592, 0.7356, 0.0082], ["In", 0.281, 0.4868, 0.996], ["Ga", 0.4985, 0.1942, 0.9919], ["In", 0.7321, 0.0236, 0.9998], ["Ga", 0.5148, 0.7652, 0.9931], ["In", 0.7521, 0.4344, 0.994], ["Si", 0.3062, 0.3123, 0.7808], ["Al", 0.7523, 0.1842, 0.7162], ["Al", 0.87, 0.2264, 0.9345], ["Si", 0.1175, 0.4175, 0.8283], ["Si", 0.5601, 0.1488, 0.5194], ["Si", 0.7017, 0.4132, 0.8923], ["N", 0.9125, 0.5602, 0.7043], ["Al", 0.227, 0.4225, 0.9068], ["O", 0.2967, 0.3441, 0.6691], ["Al", 0.4052, 0.7568, 0.7432], ["N", 0.2255, 0.2098, 0.7522], ["Al", 0.5627, 0.3724, 0.5682], ["Al", 0.494, 0.4272, 0.9256], ["Al", 0.4105, 0.4305, 0.649], ["N", 0.5943, 0.6884, 0.8331], ["Al", 0.5223, 0.584, 0.5796], ["Al", 0.5892, 0.8676, 0.7053], ["N", 0.2253, 0.314, 0.8243], ["O", 0.3471, 0.0696, 0.9507], ["O", 0.562, 0.7114, 0.6015], ["Al", 0.3073, 0.1823, 0.6986], ["O", 0.7636, 0.6635, 0.7847], ["Al", 0.76, 0.9933, 0.4887], ["N", 0.6768, 0.9377, 0.8305], ["Al", 0.704, 0.1225, 0.8213], ["Al", 0.3063, 0.7911, 0.9218], ["O", 0.8036, 0.7284, 0.6635], ["N", 0.3682, 0.8475, 0.6208], ["N", 0.1332, 0.7757, 0.8369], ["N", 0.4914, 0.2559, 0.9388], ["O", 0.7368, 0.2663, 0.8165], ["O", 0.4258, 0.5788, 0.6664], ["Al", 0.446, 0.7897, 0.5751], ["O", 0.9173, 0.8939, 0.632], ["O", 0.7503, 0.2835, 0.9088], ["N", 0.6516, 0.7279, 0.9652], ["N", 0.7994, 0.0747, 0.7549], ["Al", 0.9621, 0.4145, 0.5991], ["O", 0.8223, 0.45, 0.7705], ["O", 0.0244, 0.0582, 0.7614], ["O", 0.9556, 0.2577, 0.7766], ["O", 0.5316, 0.3638, 0.6659], ["Al", 0.1523, 0.5866, 0.7573], ["Al", 0.6122, 0.7007, 0.779], ["O", 0.039, 0.6085, 0.9811], ["N", 0.5684, 0.3626, 0.8768], ["Al", 0.3166, 0.1687, 0.5308], ["Al", 0.386, 0.5573, 0.7768], ["N", 0.0633, 0.0551, 0.5989], ["Al", 0.209, 0.1012, 0.6184], ["O", 0.6641, 0.9205, 0.6139], ["N", 0.1753, 0.5098, 0.8633], ["Al", 0.0226, 0.2019, 0.5966], ["Al", 0.5509, 0.6078, 0.6972], ["N", 0.0548, 0.3058, 0.6973], ["N", 0.7441, 0.9129, 0.9129], ["Al", 0.5358, 0.9405, 0.7974], ["N", 0.2301, 0.258, 0.9012], ["N", 0.2513, 0.6552, 0.609], ["Al", 0.995, 0.4716, 0.959], ["Al", 0.4635, 0.9692, 0.9469], ["Al", 0.3159, 0.5491, 0.5745], ["N", 0.2262, 0.2604, 0.5019], ["Al", 0.1494, 0.3607, 0.6575], ["Al", 0.8488, 0.3637, 0.8133], ["Al", 0.8389, 0.7926, 0.5445], ["O", 0.1113, 0.3977, 0.9411], ["Al", 0.0261, 0.8982, 0.7559], ["Si", 0.7549, 0.7824, 0.9348], ["O", 0.315, 0.4374, 0.7593], ["O", 0.7344, 0.8982, 0.5277], ["Al", 0.6342, 0.0217, 0.6534], ["Al", 0.9397, 0.5683, 0.5251], ["O", 0.9888, 0.1995, 0.9025], ["N", 0.3829, 0.912, 0.8131], ["N", 0.9053, 0.3426, 0.9725], ["Al", 0.2446, 0.8131, 0.5889], ["O", 0.7136, 0.9486, 0.6911], ["O", 0.5744, 0.0907, 0.7917], ["Al", 0.2533, 0.823, 0.8006], ["N", 0.9409, 0.857, 0.8], ["O", 0.5962, 0.7444, 0.6756], ["O", 0.1096, 0.4392, 0.7779], ["O", 0.144, 0.2393, 0.6265], ["Al", 0.1251, 0.8713, 0.8822], ["Al", 0.0921, 0.6544, 0.6066], ["Si", 0.6423, 0.9641, 0.8799], ["O", 0.9169, 0.667, 0.8482], ["N", 0.2858, 0.0533, 0.6646], ["O", 0.4158, 0.6502, 0.552], ["N", 0.666, 0.1143, 0.4828], ["Si", 0.2344, 0.1971, 0.8542], ["Al", 0.823, 0.9386, 0.8134], ["O", 0.1745, 0.9208, 0.7693], ["N", 0.4521, 0.1841, 0.715], ["N", 0.142, 0.0976, 0.8367], ["N", 0.0502, 0.644, 0.5534], ["N", 0.1716, 0.6351, 0.4632], ["N", 0.0198, 0.6482, 0.7761], ["N", 0.4323, 0.0877, 0.5081], ["O", 0.2958, 0.1219, 0.5776], ["O", 0.1061, 0.8323, 0.5987], ["Al", 0.733, 0.4113, 0.7298], ["Al", 0.6055, 0.2241, 0.9017], ["O", 0.359, 0.1295, 0.866], ["O", 0.7428, 0.6837, 0.8991], ["Al", 0.8815, 0.59, 0.7584], ["O", 0.7893, 0.5252, 0.6326], ["Al", 0.7433, 0.6437, 0.8423], ["Si", 0.9135, 0.1256, 0.7806], ["O", 0.8488, 0.6835, 0.5066], ["Al", 0.0028, 0.0948, 0.8624], ["N", 0.6864, 0.5383, 0.7032], ["N", 0.3509, 0.811, 0.696], ["Al", 0.634, 0.6155, 0.9289], ["Al", 0.3606, 0.1849, 0.9183], ["N", 0.948, 0.8724, 0.7103], ["N", 0.0409, 0.3229, 0.5633], ["O", 0.5182, 0.8827, 0.544], ["Al", 0.7609, 0.562, 0.5838], ["Al", 0.1309, 0.3685, 0.5229], ["Al", 0.4003, 0.9335, 0.5138], ["O", 0.9369, 0.8963, 0.555], ["N", 0.4995, 0.6238, 0.7484], ["O", 0.5705, 0.0563, 0.9743], ["Al", 0.1452, 0.5927, 0.5142], ["O", 0.6714, 0.3176, 0.5946], ["O", 0.5368, 0.2847, 0.5269], ["N", 0.0336, 0.4766, 0.4941], ["Al", 0.1071, 0.2444, 0.9334], ["N", 0.5061, 0.9532, 0.8945], ["N", 0.384, 0.884, 0.4626], ["N", 0.9007, 0.7977, 0.9527], ["Si", 0.0369, 0.5712, 0.6776], ["N", 0.2838, 0.6814, 0.7744], ["N", 0.879, 0.083, 0.8284], ["O", 0.0063, 0.964, 0.8937], ["O", 0.2298, 0.4876, 0.538], ["Si", 0.3675, 0.9294, 0.6647], ["Al", 0.636, 0.9509, 0.5633], ["Al", 0.6824, 0.7694, 0.6287], ["Al", 0.8505, 0.9903, 0.7092], ["O", 0.772, 0.7151, 0.584], ["O", 0.8887, 0.126, 0.6876], ["N", 0.3444, 0.4546, 0.9405], ["N", 0.9808, 0.3984, 0.8419], ["O", 0.4324, 0.5193, 0.8268], ["Al", 0.4708, 0.6387, 0.8593], ["N", 0.4366, 0.4554, 0.5938], ["Al", 0.8901, 0.9518, 0.9282], ["N", 0.6622, 0.1709, 0.6656], ["Si", 0.9357, 0.7988, 0.6671], ["Al", 0.4942, 0.3844, 0.8311], ["N", 0.6393, 0.2837, 0.7351], ["N", 0.1066, 0.1672, 0.979], ["Al", 0.3793, 0.9734, 0.8626], ["Si", 0.9356, 0.2572, 0.6775], ["N", 0.3994, 0.8331, 0.9629], ["O", 0.1473, 0.5569, 0.7063], ["O", 0.9521, 0.5568, 0.9177], ["N", 0.5529, 0.8391, 0.7561], ["Si", 0.5568, 0.2535, 0.692], ["Si", 0.7966, 0.5851, 0.6763], ["Al", 0.1987, 0.66, 0.8691], ["Si", 0.0017, 0.7353, 0.815], ["N", 0.4387, 0.2847, 0.7977], ["Al", 0.0153, 0.6875, 0.9352], ["N", 0.7741, 0.4863, 0.8579], ["N", 0.0286, 0.6986, 0.6542], ["O", 0.62, 0.0942, 0.5592], ["Si", 0.0054, 0.9271, 0.5951], ["Al", 0.9267, 0.5218, 0.8676], ["O", 0.5066, 0.9651, 0.6738], ["O", 0.3089, 0.8487, 0.5441], ["O", 0.8202, 0.3182, 0.6978], ["O", 0.5103, 0.5775, 0.9048], ["Al", 0.7459, 0.2677, 0.6321], ["Al", 0.5239, 0.2058, 0.7634], ["Al", 0.3416, 0.7071, 0.6532], ["N", 0.9038, 0.2762, 0.6273], ["N", 0.6624, 0.4662, 0.9395], ["Al", 0.1669, 0.0732, 0.7812], ["O", 0.8491, 0.0837, 0.9516], ["O", 0.8731, 0.4885, 0.5629], ["N", 0.1481, 0.7425, 0.9162], ["N", 0.0627, 0.4843, 0.6352], ["O", 0.3432, 0.7034, 0.8779], ["Al", 0.0831, 0.3064, 0.7496], ["O", 0.6576, 0.1089, 0.875], ["O", 0.6366, 0.5137, 0.5594], ["N", 0.8619, 0.9259, 0.4575], ["O", 0.2653, 0.9185, 0.8929]]}, "definitions": "The barrier for holes is the channel's valence edge less the insulator's, and that for electrons is the insulator's conduction edge less the channel's. By our own rule, the glass's valence edge passes over one filled level for every 20 anions, which in oxides usually puts it 0.2 to 0.7 eV under the highest, and with nitrogen can put it further. Its conduction edge passes over up to as many empty levels that are spread over fewer than ten atoms.", "run_times": ["r²SCAN and HSE06 on the channel's crystal in our DFT code (8 atoms): 279 s on 16 vCPUs (AMD EPYC).", "melt, quench and vibrations of the glass with PET-MAD, 6 runs (137 atoms): 1,323 to 1,389 s each on 4 vCPUs (Intel Xeon).", "r²SCAN relaxation of the glass in our DFT code, 6 runs (137 atoms): 91 to 356 s each on 16 vCPUs (AMD EPYC, Intel Xeon).", "levels of the glass in our DFT code, once with HSE06 and twice with dielectric-dependent PBE0, 6 runs (137 atoms): 165 to 398 s each on 16 vCPUs (AMD EPYC, Intel Xeon).", "melt and quench of the insulator on the channel with PET-MAD, 10 runs (280 atoms): 693 to 2,501 s each on 16 vCPUs (AMD EPYC, Intel Xeon).", "r²SCAN relaxation of the stack in our DFT code, 10 runs (280 atoms): 294 to 865 s each on 16 vCPUs (AMD EPYC, Intel Xeon)."]}